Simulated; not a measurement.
{"formula": "Nb3B2", "space_group": "P4/mbm", "property": "relaxed structure and formation energy", "method": {"name": "r²SCAN", "program": "dft", "known_error": "On alloys and other crystals with few anions or none in our tests, it missed measured formation enthalpies by 0.05 eV per atom and volumes by 1.5% on average."}, "notes": ["A learned potential took the relaxation's first steps, and DFT finished it. No distortion of lower symmetry was looked for, except any that an order of spins or orbitals brings, so the crystal may be unstable against one.", "The hull is built from a list of measured and predicted phases of these elements, in the same method. Most of those were relaxed by a learned potential and then loosely by DFT, which in a few left the potential's cell as it was.", "In our tests the cohesive energies of 22 transition metals missed by 0.4 eV per atom on average, and a compound carries its elements' errors in proportion.", "The states at the Fermi level are averaged over about 0.1 eV.", "A label such as Nb1 counts that element's sites, in the structure's order.", "The formation energy is relative to bcc Nb and α-rhombohedral B.", "Our list of phases has no other structure of this formula, so none was compared."], "structure": {"cell": {"a": 6.206, "c": 3.296}, "sites": [["Nb", "2a", 0, 0, 0], ["Nb", "4h", 0.1784, 0.6784, 0.5], ["B", "4g", 0.3946, 0.8946, 0]], "relaxed_in": "r²SCAN", "before_relaxation": {"source": "a calculated one from the Materials Project", "space_group": "P4/mbm", "cell": {"a": 6.233, "c": 3.311}, "sites": [["Nb", "2a", 0, 0, 0], ["Nb", "4h", 0.1783, 0.6783, 0.5], ["B", "4g", 0.3949, 0.8949, 0]]}}, "values": {"formation_energy_eV_per_atom": -0.713, "energy_above_hull_meV_per_atom": 0, "cohesive_energy_eV_per_atom": 7.05, "band_gap_eV": 0.0, "states_at_fermi_level_per_eV_per_atom": 0.27, "unenhanced_sommerfeld_coefficient_mJ_per_K2_per_mol_of_atoms": 0.63, "density_g_per_cm3": 7.86, "volume_Å3_per_atom": 12.7, "magnetic_order": "none", "dimensions_of_bonding": 3, "is_polar": false, "nearest_neighbours_Å": {"B–B": 1.85, "Nb–B": 2.45}, "neighbours": {"Nb1": "4 B at 2.53 Å and 10 Nb (8 at 2.82 and 2 at 3.30 Å)", "Nb2": "6 B (4 at 2.45 and 2 at 2.51 Å) and 11 Nb at 2.82 to 3.30 Å", "B": "1 B at 1.85 Å and 8 Nb (4 at 2.45, 2 at 2.51 and 2 at 2.53 Å)"}, "lowest_mixture_of_other_formulas": [{"formula": "NbB", "space_group": "Cmcm", "share_of_atoms": 0.8, "formation_energy_eV_per_atom": -0.851, "structure_is_from": "the Materials Project"}, {"formula": "Nb", "share_of_atoms": 0.2}], "energy_above_that_mixture_meV_per_atom": -32}, "measured": ["Measured: band gap 0 eV (metallic, no gap).", "Measured: density 7.95 g/cm³ (tetragonal, theoretical density).", "Measured: density 8 g/cm³ (X-ray)."], "notes_on_the_results": {"notes": ["The relaxed crystal is itself among the listed phases, one from the Materials Project, and the Materials Project or the COD lists a sample in its space group.", "No lower state came from starting with parallel or opposed spins."]}, "run_times": {"relaxation_and_ground_state": ["r²SCAN single point, 11 runs: from 3 s (10 atoms, 256 k-points, light settings) to 44 s (20 atoms, 128 k-points, spin-polarised, light settings) on 4 vCPUs, summing to 3.4 min.", "r²SCAN single point, 2 runs (20 atoms, spin-polarised, light settings): 17 s (160 k-points) and 21 s (126 k-points) on 16 vCPUs.", "r²SCAN relaxation (10 atoms, 300 k-points, 6 steps): 33 s on 4 vCPUs (AMD EPYC).", "r²SCAN single point with band energies (10 atoms, 350 k-points, bands at 183 k-points): 5 s on 16 vCPUs (AMD EPYC).", "Together these used 27 vCPU-minutes."]}}